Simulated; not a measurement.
{"formula": "InS", "space_group": "I4/mmm", "property": "point defect", "of": {"defect": "In vacancy"}, "method": {"name": "HSE06 supercell at one k-point, with the atoms held where r²SCAN left them after a search in PBEsol, and corrected for its size", "program": "VASP 6.6.1, with our DFT code for the band gap and the permittivities, and pydefect 0.10.1 for the correction", "known_error": "This sort of defect wasn't checked systematically, but donors' levels deeper than 0.1 eV were 0.3 eV from measured ones on average, and anion vacancies' 0.5 eV."}, "notes": ["Charges from +3 to −1 were calculated, in a supercell of 48 atoms whose images lie 11.3 Å apart. There, at one mean-value k-point, away from Γ, VASP relaxed 14 defect structures with PBEsol, and then, with r²SCAN, the best at each charge that the defect held. A relaxation stops, often at its first step in the second functional, once it is predicted to gain under 4 meV more in the first or 8 meV in the second, and that gain is counted. One that runs out of steps may have up to 50 meV left. The size correction (after Kumagai and Oba) uses a static permittivity of 18 to over 200 by axis.", "A shallow level's depth isn't the hybrid's own, since the model takes its mass and permittivity from the study in r²SCAN."], "caution": "Some of these results are doubtful; see the notes after them.", "values": {"host_band_gap_eV": 0.62, "stable_charges": [0, -1], "transition_levels": [{"charges": "0/-1", "above_valence_band_eV": 0.0, "below_conduction_band_eV": 0.62, "kind": "shallow acceptor"}]}, "structure": {"cell": {"a": 3.981, "c": 11.272}, "sites": [["In", "4e", 0, 0, 0.124], ["S", "4e", 0, 0, 0.3481]], "relaxed_in": "r²SCAN", "starting_structure": "a calculated one from the Materials Cloud three-dimensional crystals database, as copied in the data set Massive Atomic Diversity"}, "ground_state": {"method": "r²SCAN", "program": "our DFT code", "energy_above_hull_meV_per_atom": 44, "magnetic_order": "none"}, "notes_on_the_results": {"notes": ["VASP then ran HSE06 on three of the defect's structures and on the perfect cell, with the atoms held. Those are the states that were stable in r²SCAN or might become so, and the hybrid hasn't tested any other charge. The valence-band top is the perfect cell's highest level, moved by r²SCAN's step from its k-point to the true top, and the gap of 0.6 eV is HSE06's by our DFT code.", "As the Fermi level rises through the gap, the defect's charge goes from 0 to −1. (0/−1) is shallow: no deeper state of its hole was found, and a hydrogen-like model with a calculated band mass of 0.28 free-electron masses binds it by under 0.01 eV. No positive state was found to be stable in the gap (though the crossing (+1/−1) lies only 0.05 eV inside the valence band).", "Counting from the valence-band top, the study from r²SCAN's energies, in the same gap, has (0/−1) shallow, under 0.01 eV from the valence-band top by a hydrogen-like model.", "At a charge of −1, its 5 nearest S (at first 2.53 to 2.83 Å away) move by up to 0.2 Å outwards and 0.2 Å inwards, and its nearest In (at first 2.79 Å away) moves about 0.45 Å outwards.", "In HSE06 some of the charge is in a band at a charge of 0, so that state is left out.", "These further numbers aren't settled. A state at a charge of 0 isn't counted, since some of the charge is in a band. If it is counted, then by HSE06's own states, at +1, 0 and −1, (0/−1) lies 0.37 eV inside the valence band. The energy of so spread a hole depends on the cell. At its one k-point, the perfect crystal's highest filled level lies 0.50 eV below the valence-band top, and the hole gains up to 0.12 eV by exchange with itself.", "The remaining notes are on the crystal's structure and ground state.", "The crystal lies 44 meV per atom above another structure of this formula, one built by analogy with a form of InSe, in space group P6_3/mmc.", "Another structure of this formula, a measured one (COD 1540925) in space group Pnnm, lies 39 meV per atom below the crystal.", "In r²SCAN, a gap as narrow as this crystal's is often half the real one, or less."]}, "run_times": {"this_property": ["Our DFT code, r²SCAN single point (4 atoms, 100 k-points): 4 s on 4 vCPUs (Intel Xeon).", "Our DFT code, HSE06 single point with band energies (4 atoms, 243 k-points, bands at 4 k-points): 24 s on 16 vCPUs (AMD EPYC).", "Our DFT code, r²SCAN single point with band energies (4 atoms, 243 k-points, bands at 4 k-points): 5 s on 4 vCPUs (AMD EPYC).", "Our DFT code, r²SCAN DFPT Γ-point phonons, permittivity and Born charges with their ground state (4 atoms, 243 k-points, 1,125-point k-mesh for the density and further k-points of its own for the field's response): 52 s on 4 vCPUs (Intel Xeon).", "Our DFT code, r²SCAN DFPT Γ-point phonons with their ground state (4 atoms, 972 k-points): 53 s on 4 vCPUs (Intel Xeon Platinum 8259CL).", "pydefect, finite-size charge corrections, 15 runs: 2 to 4 s each on 4 vCPUs (AMD EPYC), summing to 45 s.", "Its runs, timed or not, include those on the perfect crystal, and the semilocal search for the defect's structures."]}}